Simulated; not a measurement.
{"formula": "NbTeO5", "space_group": "P1", "property": "orbital make-up of the electronic states", "method": {"name": "r²SCAN, with Löwdin's projections of the states", "program": "our DFT code", "known_error": "In our tests on 61 crystals, our DFT code and VASP agreed within 0.05 eV on a centre and 1 point on a share nine times in ten, but another choice of orbitals often changes a share by 10 to 60% of itself, and typically moves a centre by 0.1 eV, or by 0.3 for an early metal's d and 0.7 for a metal's p."}, "notes": ["Our DFT code projects the states on free atoms' orbitals, made orthogonal by Löwdin's method, and our own script averages over energy, so counts and shares are approximate.", "A shell's centre is the mean energy of the middle 80% of its filled states, over all its element's atoms, and its marks are the means around their 10% and 90% points. Its count includes its share of the bonds, so a formally empty shell has one too.", "What a shell has below the lowest energy that is counted, as in the 2s bands of N, O and F, is left out, so its count can be short.", "Energies are from the valence-band top, and states are counted down to −12 eV, or −17 for Te 5s. A shell may have gaps between its marks, so its centre is a mean and needn't be a level. Weight in a distant band can pull a mark far out, and the centre too.", "The shares of the highest filled and the lowest empty state are means over any states that are degenerate with them. Those within 0.3 eV can differ, since a flatter band nearby can outweigh that state.", "The rest of the states lies in shells that aren't named, such as most elements' outer s, or in no orbital, as between the atoms. Most metals' empty p shells aren't projected on, so their neighbours' counts and shares take in part of that weight.", "These states are calculated without spin–orbit coupling, which would split Te 5p.", "The remaining notes are on the crystal's structure and ground state.", "The gap in r²SCAN is typically 20 to 30% too narrow, by our tests."], "structure": {"cell": {"a": 4.837, "b": 5.537, "c": 7.331, "alpha": 69.87, "beta": 73.61, "gamma": 76.8}, "sites": [["Nb", "1a", 0, 0, 0], ["Nb", "1a", 0.0194, 0.0075, 0.5024], ["Te", "1a", 0.5005, 0.5027, 0.2805], ["Te", "1a", 0.5428, 0.4805, 0.784], ["O", "1a", 0.0648, 0.9125, 0.2602], ["O", "1a", 0.2626, 0.2513, 0.8922], ["O", "1a", 0.2608, 0.7382, 0.8943], ["O", "1a", 0.3641, 0.0966, 0.4778], ["O", "1a", 0.408, 0.6025, 0.5414], ["O", "1a", 0.6756, 0.3312, 0.0331], ["O", "1a", 0.6836, 0.7993, 0.1109], ["O", "1a", 0.8244, 0.7069, 0.6806], ["O", "1a", 0.8278, 0.1801, 0.7341], ["O", "1a", 0.8626, 0.3413, 0.3475]], "relaxed_in": "r²SCAN", "starting_structure": "a calculated one from the Alexandria database"}, "values": {"filled_shells": {"Nb 4d": {"electrons_per_atom": 2.5, "centre_eV": -4.07, "lower_mark_eV": -6.5, "upper_mark_eV": -2.0}, "Te 5s": {"electrons_per_atom": 1.0, "centre_eV": -8.66, "lower_mark_eV": -10.9, "upper_mark_eV": -0.5}, "Te 5p": {"electrons_per_atom": 1.5, "centre_eV": -5.44, "lower_mark_eV": -7.0, "upper_mark_eV": -1.7}, "O 2p": {"electrons_per_atom": 4.9, "centre_eV": -2.87, "lower_mark_eV": -6.2, "upper_mark_eV": -0.9}}, "shares_within_0.3_eV_of_the_valence_band_top_percent": {"O 2p": 70, "Te 5s": 13, "Te 5p": 8, "Nb 4d": 5, "the rest": 4}, "shares_within_0.3_eV_of_the_conduction_band_bottom_percent": {"Nb 4d": 46, "O 2p": 26, "Te 5s": 15, "Te 5p": 5, "the rest": 8}, "shares_of_the_highest_filled_state_percent": {"O 2p": 68, "Te 5s": 16, "Te 5p": 8, "Nb 4d": 5, "the rest": 3}, "shares_of_the_lowest_empty_state_percent": {"Nb 4d": 39, "O 2p": 23, "Te 5s": 18, "Te 5p": 7, "the rest": 12}}, "ground_state": {"method": "r²SCAN", "program": "our DFT code", "energy_above_hull_meV_per_atom": 51, "magnetic_order": "none"}, "run_times": {"this_property": ["Our DFT code, r²SCAN single point with density of states (14 atoms, 120 k-points, 1,188-point k-mesh for the density of states): 78 s on 16 vCPUs (AMD EPYC)."]}}